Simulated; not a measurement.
{"formula": "Y2PtSn2", "space_group": "C2/m", "property": "electric field gradients and quadrupole couplings", "method": {"name": "r²SCAN", "program": "dft", "known_error": "These runs use the DFT code's usual PAW data, as the ground state did."}, "notes": ["The gradients are for atoms at rest. Vzz is the tensor's principal value of largest size. A site's number counts its element's sites in the structure's order.", "Spin–orbit coupling is left out, which can move the gradients at and beside Pt and Sn. In our tests it moved some heavy elements' by next to nothing, and Bi's in Bi₂Se₃ by over half.", "We haven't compared a gradient at Pt with measurement, so the known error doesn't cover it.", "The gradients are those of the magnetic state, whose order, uneven filling of the orbitals or slight distortion can give a site a gradient or an asymmetry that the structure's symmetry forbids. Where it makes a site's atoms differ, the largest is given."], "caution": "Some of these results are doubtful; see the notes after them.", "values": {"sites": {"Y1": {"Vzz_1e21_V_per_m2": -4.47, "asymmetry": 0.85}, "Y2": {"Vzz_1e21_V_per_m2": 1.69, "asymmetry": 0.85}, "Pt": {"Vzz_1e21_V_per_m2": -10.3, "asymmetry": 0.94, "Vzz_axis": "along b"}, "Sn1": {"Vzz_1e21_V_per_m2": 17.5, "asymmetry": 0.02}, "Sn2": {"Vzz_1e21_V_per_m2": 14.1, "asymmetry": 0.37}}}, "structure": {"cell": {"a": 10.93, "b": 4.51, "c": 11.018, "beta": 116.62}, "sites": [["Y", "4i", 0.0003, 0, 0.3278], ["Y", "4i", 0.1843, 0, 0.1222], ["Pt", "4i", 0.2789, 0, 0.6736], ["Sn", "4i", 0.3474, 0, 0.4505], ["Sn", "4i", 0.4661, 0, 0.115]], "relaxed_in": "r²SCAN", "starting_structure": "a guess, made by putting other elements into a known structure and scaling its cell"}, "ground_state": {"method": "r²SCAN", "program": "dft", "energy_above_hull_meV_per_atom": 33, "magnetic_order": "ferromagnetic", "kind_of_order_is_decided_in_this_method": false}, "notes_on_the_results": {"notes": ["By Löwdin's projections in the DFT code, Pt's d orbitals hold 9.02 electrons, and dxy + dx²−y² − (dxz + dyz)/2 − dz² is −0.02, with z along the axis of Vzz. These counts move charge from anions to cations, so they compare only between sites with like neighbours, and to about 0.03 electron. A positive imbalance makes Vzz more positive, but uneven p orbitals, which aren't counted, often outweigh it.", "The gradient at Pt is what is left of large parts that cancel.", "At Y1, Y2, Sn1 and Sn2, a coarser mesh of k-points may change the gradient by up to a quarter, or by 0.04 × 10²¹ V/m² where it is small.", "Where the asymmetry is near 1, Vzz's sign and axis say little.", "The remaining notes are on the crystal's structure and ground state.", "The magnetic order is undecided, since the lowest states are too close to rank with confidence. DFT often gives a metal weak moments that the real one lacks, so this one's may not be real."]}, "run_times": {"this_property": ["r²SCAN single point with electric field gradients (10 atoms, 1,620 k-points, spin-polarised): 1.7 min on 16 vCPUs (AMD EPYC).", "r²SCAN single point with electric field gradients on a coarser k-mesh as a check (10 atoms, 960 k-points, spin-polarised): 4.6 min on 16 vCPUs (Intel Xeon).", "r²SCAN single point (10 atoms, 450 k-points, spin-polarised): 1.7 min on 16 vCPUs (AMD EPYC).", "Together these used 2.1 vCPU-hours."]}}